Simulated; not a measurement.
{"material": "amorphous Si₂₈Ge₈Te₆₄", "family": "selector and phase-change alloys", "design": {"base": "Te", "second": "Si", "second_percent": 28, "third": "Ge", "third_percent": 8, "fourth": null, "fourth_percent": 0}, "nominal_atomic_percent": {"Ge": 8.0, "Si": 28.0, "Te": 64.0}, "method": "One cell of this glass, which learned potentials quenched from the melt and DFT then relaxed. One cell's values scatter about the glass's. The melts were cooled under a load, which was chosen to bring six trial glasses near their measured densities. So fast a quench leaves more disorder than a real glass has, and the composition may really crystallise or unmix. The cells were relaxed in r²SCAN+rVV10 at one k-point, without spin, first by VASP and then more tightly by our DFT code, which moved this cell's atoms by up to 0.27 Å. The density, the neighbours, the spectrum and HSE06's levels are our DFT code's, of the cells as it left them. The moduli, the formation energy and any dielectric constant are VASP's, of the cells as VASP had left them. A cell counts as relaxed if no force is over 0.15 eV/Å. A learned potential proposes how the ions follow a strain or a field, and directions in which it slides are pinned. That can leave one cell's modulus a fifth too high. The moduli are Voigt's averages, an upper bound. Neighbours are counted within 0.4 Å of the sum of their covalent radii but not across four-membered rings, and their means are over the atoms. The mean bond length averages each kind of bond's median. The formation energy is from the elements' crystals and molecules, whose runs had their own cutoff and k-meshes, with no correction. The electrons' responses are plain r²SCAN's. The spectrum is our DFT code's, of independent electrons on a 2×2×2 mesh, with the empty bands raised by HSE06's shift. Tauc's line is fitted where α is 100,000 to 400,000 per cm. The index is at 1550 nm, from that spectrum alone. The index leaves out the defects' absorption, below the Tauc gap or under 0.25 eV in r²SCAN. From that cut up to the foot of the range of Tauc's fit, or to 0.2 eV above the cut if that is higher, ε₂ is capped by a curve of Tauc's form, (1 − cut/E)², which is scaled to meet the spectrum there, so that ε₂ falls to zero with no step. That shape is a choice. The cut, and the share of ε₂ that the cap keeps, are the whole glass's. A nearly gapless cell's index can be a fifth from the others'.", "check_against_measurements": {"summary": "Against measurements on chalcogenide films and glasses, this method's mean error, and its root-mean-square error in a change, were: density 3% low and 4% (32 cases, and 1 with no value); Young's modulus 14% low and 20% (32 cases); index 7% high and 11% (18 cases); dielectric constant κ 4% high and 24% (8 cases, and 2 with no value); Tauc gap 22% low and 29% (27 cases). Over amorphous materials of all sorts, they were 1% high and 2% for 50 bond lengths, and 1% high and 13% for 53 coordination numbers. Between like materials the Tauc gap did no better than predicting no change. There were too few cases to judge dielectric constant κ. No formation energy or thermal conductivity was compared. The check didn't have the cap on the spectrum, or our DFT code's relaxation, spectra and levels, so the errors with those are untested.", "properties": {"density": {"bar": "met", "least_change_taken_as_resolved": "10%"}, "Young's modulus": {"bar": "missed, with an error in a change of 20%, against a bar of 13% and 44% for predicting no change", "least_change_taken_as_resolved": "22%"}, "refractive index": {"bar": "missed, with an error in a change of 11%, against a bar of 3.5% and 22% for predicting no change", "least_change_taken_as_resolved": "13%"}, "mean bond length": {"bar": "missed, with an error in a change of 2.7% among films, against a bar of 2% and 22% for predicting no change", "least_change_taken_as_resolved": "4%"}, "mean coordination number": {"bar": "missed, with an error in a change of 13% (15% among films), against a bar of 10% and 69% for predicting no change", "least_change_taken_as_resolved": "17%"}}, "failed": {"Tauc gap, between like materials": "an error in a change of 29%, against a bar of 9% and 24% for predicting no change"}}, "atoms_in_the_cell": {"Ge": 8, "Si": 28, "Te": 64}, "density_g_per_cm3": 4.484, "youngs_modulus_gpa": null, "mean_coordination": 2.74, "mean_bond_length_angstrom": 2.559, "formation_energy_ev_per_atom": 0.042, "refractive_index": 3.115, "tauc_gap_ev": 0.905, "bulk_modulus_gpa": null, "shear_modulus_gpa": null, "hse06_gap_between_levels_at_gamma_ev": 0.748, "failures": ["It gave no response to a field. As VASP had left it, its ε∞ was very uneven or far too large, as a level in the gap can make it, and is left out."], "structure_from_the_learned_potential": {"cubic_cell_side_angstrom": 15.118, "positions_angstrom": {"Ge": [[9.666, 11.717, 8.906], [7.483, 10.924, 0.409], [4.3, 12.379, 0.972], [4.106, 10.272, 14.763], [1.163, 13.067, 3.443], [4.422, 4.451, 10.919], [11.849, 9.901, 10.267], [0.656, 5.726, 9.35]], "Si": [[11.436, 5.173, 13.899], [6.512, 5.245, 14.419], [9.844, 0.055, 7.992], [1.904, 13.514, 9.54], [13.047, 8.65, 4.194], [5.625, 4.382, 2.914], [14.876, 0.055, 6.361], [0.895, 0.517, 9.708], [10.048, 0.441, 10.344], [2.583, 13.071, 7.315], [8.357, 4.598, 13.126], [2.252, 12.786, 13.032], [0.128, 13.446, 12.389], [1.747, 1.324, 6.433], [8.179, 3.612, 10.986], [5.875, 7.893, 2.078], [13.563, 0.517, 4.43], [11.486, 13.181, 13.392], [3.347, 7.99, 7.805], [9.462, 0.007, 3.868], [13.852, 5.342, 1.467], [14.555, 2.336, 3.247], [11.311, 0.43, 5.241], [10.817, 10.931, 13.197], [6.77, 1.747, 10.775], [14.812, 4.084, 14.863], [11.317, 8.234, 7.441], [7.652, 14.586, 7.503]], "Te": [[7.393, 3.33, 4.524], [4.827, 2.112, 12.303], [5.832, 8.096, 7.293], [2.388, 2.273, 8.749], [12.313, 6.947, 0.342], [14.901, 7.092, 4.935], [7.771, 6.676, 0.958], [13.804, 4.381, 8.592], [8.07, 14.928, 11.765], [3.853, 13.322, 11.129], [0.349, 12.664, 6.144], [0.31, 1.877, 0.892], [9.968, 10.192, 0.324], [12.153, 7.288, 9.62], [9.861, 14.564, 14.784], [6.667, 13.389, 0.546], [6.275, 1.477, 8.279], [1.038, 10.575, 2.593], [0.823, 6.295, 2.488], [3.658, 14.883, 5.939], [15.044, 12.062, 10.261], [9.142, 9.478, 7.498], [2.962, 8.846, 10.139], [11.319, 13.485, 6.79], [13.109, 9.747, 6.476], [8.012, 5.277, 9.083], [3.648, 8.154, 1.013], [10.799, 7.554, 3.777], [13.522, 13.599, 3.009], [1.373, 3.246, 4.778], [1.71, 4.326, 11.505], [9.269, 10.238, 11.292], [0.386, 0.839, 12.124], [10.481, 2.219, 6.823], [13.327, 3.884, 12.822], [8.841, 2.059, 2.55], [1.961, 10.316, 13.373], [2.614, 5.614, 7.606], [6.276, 7.303, 9.924], [6.917, 10.039, 2.842], [9.885, 3.345, 14.671], [11.923, 14.049, 11.058], [10.962, 6.147, 6.106], [5.33, 3.421, 0.613], [13.412, 9.996, 2.132], [4.526, 2.717, 4.439], [9.853, 6.556, 12.513], [3.82, 11.967, 3.452], [2.329, 9.394, 5.974], [10.568, 2.921, 10.518], [12.891, 9.626, 12.713], [10.408, 13.398, 2.232], [12.632, 3.944, 3.157], [2.654, 14.126, 0.008], [4.237, 11.222, 7.013], [13.799, 13.151, 14.442], [4.993, 6.521, 4.019], [6.311, 9.875, 13.472], [7.015, 12.509, 8.711], [13.782, 0.63, 8.532], [7.427, 14.099, 5.005], [0.214, 8.22, 9.94], [4.999, 6.393, 12.799], [1.665, 5.503, 14.057]]}}, "structure_relaxed_by_dft": {"cubic_cell_side_angstrom": 15.227, "positions_angstrom": {"Ge": [[9.875, 11.592, 8.9], [7.595, 11.036, 0.456], [4.422, 12.612, 0.863], [4.226, 10.5, 14.776], [1.015, 12.837, 3.423], [4.256, 4.764, 10.869], [12.249, 10.247, 10.598], [0.516, 5.872, 9.366]], "Si": [[11.26, 5.007, 14.078], [6.313, 5.384, 14.242], [9.962, 0.026, 8.227], [2.009, 13.663, 9.51], [13.051, 8.594, 4.435], [5.593, 4.362, 2.697], [15.025, 0.002, 6.393], [0.977, 0.536, 9.68], [10.053, 0.434, 10.585], [2.652, 13.16, 7.283], [8.149, 4.672, 12.962], [2.426, 13.07, 12.961], [0.257, 13.659, 12.395], [1.753, 1.341, 6.426], [8.154, 3.648, 10.834], [5.759, 7.953, 1.931], [13.67, 0.496, 4.508], [11.758, 13.388, 13.716], [3.387, 8.042, 7.778], [9.605, 15.221, 4.034], [13.818, 5.3, 1.509], [14.645, 2.332, 3.337], [11.444, 0.401, 5.411], [11.054, 11.131, 13.518], [6.746, 1.77, 10.748], [14.732, 3.995, 15.019], [11.673, 8.159, 7.778], [7.795, 14.601, 7.7]], "Te": [[7.483, 3.405, 4.278], [4.793, 2.368, 12.218], [5.865, 8.011, 7.246], [2.389, 2.353, 8.687], [12.088, 6.754, 0.454], [15.086, 7.118, 4.871], [7.605, 6.828, 0.668], [13.751, 4.499, 8.629], [8.003, 15.164, 11.955], [4.004, 13.558, 11.031], [0.396, 12.697, 6.162], [0.313, 1.887, 1.002], [10.058, 10.241, 0.438], [12.435, 7.609, 10.108], [10.35, 14.873, 0.038], [6.876, 13.523, 0.739], [6.057, 1.106, 8.382], [0.758, 10.436, 2.513], [0.695, 6.409, 2.33], [3.625, 14.99, 5.859], [0.055, 12.226, 10.295], [9.364, 9.191, 7.822], [3.091, 8.912, 10.091], [11.375, 13.543, 6.948], [13.257, 9.817, 6.665], [8.267, 5.336, 8.971], [3.541, 8.437, 0.927], [10.845, 7.439, 4.256], [13.662, 13.706, 3.009], [1.435, 3.227, 4.743], [1.514, 4.376, 11.495], [9.637, 10.43, 11.501], [0.415, 0.931, 12.088], [10.627, 2.172, 7.032], [13.077, 3.456, 13.205], [8.858, 1.826, 2.478], [2.115, 10.615, 13.35], [2.476, 5.716, 7.628], [6.336, 7.167, 9.849], [6.824, 10.06, 2.804], [9.455, 3.331, 14.636], [11.98, 14.232, 11.333], [11.83, 5.962, 6.565], [5.359, 3.425, 0.368], [13.262, 9.995, 2.352], [4.668, 2.682, 4.307], [9.855, 6.522, 12.609], [3.696, 12.241, 3.31], [2.498, 9.483, 5.887], [10.571, 2.922, 10.612], [13.146, 9.845, 13.14], [10.498, 13.393, 2.421], [12.743, 3.956, 3.336], [2.953, 14.435, 15.002], [4.346, 11.326, 6.973], [14.169, 13.399, 14.535], [4.872, 6.483, 3.795], [6.465, 10.119, 13.546], [7.287, 12.415, 8.795], [13.944, 0.544, 8.556], [7.557, 14.254, 5.161], [0.235, 8.352, 10.071], [4.644, 6.606, 12.865], [1.352, 5.5, 14.056]]}}, "structure_as_vasp_had_left_it": {"cubic_cell_side_angstrom": 15.221, "positions_angstrom": {"Ge": [[9.822, 11.642, 8.904], [7.611, 11.02, 0.466], [4.436, 12.585, 0.899], [4.229, 10.469, 14.811], [1.038, 12.855, 3.447], [4.278, 4.757, 10.871], [12.155, 10.219, 10.489], [0.478, 5.842, 9.29]], "Si": [[11.319, 5.018, 14.058], [6.349, 5.39, 14.265], [9.958, 0.048, 8.229], [2.002, 13.648, 9.545], [13.029, 8.618, 4.311], [5.6, 4.355, 2.725], [15.008, 15.219, 6.421], [0.971, 0.527, 9.714], [10.066, 0.451, 10.585], [2.647, 13.156, 7.319], [8.191, 4.69, 12.988], [2.416, 13.037, 13.004], [0.253, 13.633, 12.429], [1.74, 1.338, 6.452], [8.173, 3.665, 10.864], [5.798, 7.945, 1.975], [13.662, 0.491, 4.528], [11.732, 13.361, 13.697], [3.375, 8.03, 7.797], [9.599, 15.208, 4.034], [13.864, 5.271, 1.493], [14.633, 2.314, 3.341], [11.435, 0.409, 5.412], [11.026, 11.111, 13.46], [6.762, 1.792, 10.77], [14.771, 3.958, 15.005], [11.573, 8.203, 7.657], [7.783, 14.642, 7.704]], "Te": [[7.445, 3.344, 4.318], [4.803, 2.359, 12.24], [5.857, 8.036, 7.276], [2.379, 2.348, 8.717], [12.199, 6.777, 0.402], [15.026, 7.144, 4.863], [7.645, 6.824, 0.707], [13.736, 4.496, 8.47], [8.021, 15.169, 11.963], [3.996, 13.522, 11.071], [0.394, 12.687, 6.194], [0.33, 1.846, 1.017], [10.078, 10.22, 0.411], [12.352, 7.581, 9.962], [10.344, 14.852, 0.046], [6.889, 13.51, 0.748], [6.081, 1.187, 8.382], [0.821, 10.454, 2.516], [0.742, 6.34, 2.378], [3.626, 14.987, 5.898], [0.055, 12.2, 10.33], [9.291, 9.287, 7.728], [3.031, 8.869, 10.118], [11.364, 13.549, 6.956], [13.2, 9.827, 6.551], [8.264, 5.345, 8.989], [3.569, 8.402, 0.981], [10.792, 7.495, 4.097], [13.648, 13.687, 3.036], [1.404, 3.238, 4.774], [1.517, 4.371, 11.458], [9.564, 10.418, 11.473], [0.438, 0.917, 12.131], [10.628, 2.191, 7.026], [13.115, 3.442, 13.179], [8.84, 1.816, 2.479], [2.109, 10.579, 13.391], [2.494, 5.696, 7.604], [6.349, 7.192, 9.882], [6.869, 10.056, 2.834], [9.513, 3.359, 14.664], [11.993, 14.235, 11.328], [11.61, 6.024, 6.409], [5.383, 3.428, 0.384], [13.315, 10.021, 2.237], [4.598, 2.678, 4.298], [9.894, 6.541, 12.614], [3.725, 12.231, 3.356], [2.492, 9.483, 5.916], [10.589, 2.941, 10.606], [13.118, 9.836, 13.012], [10.513, 13.37, 2.435], [12.72, 3.933, 3.285], [2.949, 14.404, 15.043], [4.348, 11.319, 7.018], [14.134, 13.334, 14.548], [4.916, 6.479, 3.847], [6.463, 10.092, 13.562], [7.224, 12.481, 8.817], [13.93, 0.534, 8.59], [7.553, 14.244, 5.17], [0.18, 8.329, 9.995], [4.675, 6.601, 12.878], [1.412, 5.446, 14.049]]}}, "notes_on_the_results": {"why_null": "Values of youngs_modulus_gpa, bulk_modulus_gpa and shear_modulus_gpa that aren't known to be sound are left out."}, "run_times": ["melt and quench on a learned NEP in LAMMPS, and an anneal on PET-MAD-S 1.6, 6 runs (100 atoms): 1,116 to 1,508 s each on 4 vCPUs (AMD EPYC).", "r²SCAN+rVV10 relaxation in our DFT code, 6 runs (100 atoms): 86 to 229 s each on 8 vCPUs (AMD EPYC).", "r²SCAN optical spectrum and HSE06 levels in our DFT code, 6 runs (100 atoms): 118 to 193 s each on 16 vCPUs (AMD EPYC)."]}